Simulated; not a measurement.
{"formula": "CsFeP2S7", "space_group": "C2", "property": "refractive index and optical absorption", "method": {"name": "r²SCAN+rVV10 by independent particles, moved to HSE06's gap, without excitons, local fields, phonons or spin–orbit coupling", "program": "dft", "known_error": "We have no test on magnets, and in our tests on 54 other crystals with direct gaps over 1.2 eV, it missed the refractive index measured below the gap by 3% on average."}, "notes": ["HSE06 can open a false gap in a magnetic chalcogenide, pnictide or intermetallic compound of V, Cr, Fe, Co or Ni that is really a metal, or make a real gap far too wide: in one of our tests three times the measured one.", "The onsets share the error of HSE06's gap. In our tests on 44 magnetic insulators of 3d metals, HSE06 missed the measured gap, mostly an edge of absorption, by 0.7 eV on average, and was usually too wide.", "The remaining notes are on the crystal's structure and ground state.", "Without a U, the gap in r²SCAN+rVV10 of a compound with moments on an open d shell can be several times too narrow.", "r²SCAN+rVV10 can choose the wrong magnetic order, or give one to a crystal that really has none."], "caution": "Some of these results are doubtful; see the notes after them.", "values": {"refractive_index_at_long_wavelengths": 2.29, "electronic_permittivity": 5.26, "refractive_index_at_589_nm": 2.53, "refractive_index_at_589_nm_by_polarisation": {"nearly perpendicular to the ab plane": 2.29, "along b": 2.59, "at 7° from a": 2.69}, "birefringence_at_long_wavelengths": 0.221, "birefringence_at_589_nm": 0.404, "abbe_number": null, "onset_of_direct_absorption_at_1_per_μm_eV": 2.24, "onset_above_band_gap_eV": 0.07, "onset_of_direct_absorption_at_10_per_μm_eV": 2.48, "direct_absorption_at_589_nm_per_μm": 0, "efficiency_of_an_ideal_solar_cell_0.5_μm_thick_by_direct_absorption_percent": 17.1}, "structure": {"cell": {"a": 8.627, "b": 9.58, "c": 6.686, "beta": 97.99}, "sites": [["Cs", "2a", 0, 0, 0], ["Fe", "2b", 0, 0.5963, 0.5], ["P", "4c", 0.1974, 0.2447, 0.5784], ["S", "2b", 0, 0.1092, 0.5], ["S", "4c", 0.1325, 0.4143, 0.7237], ["S", "4c", 0.1587, 0.6244, 0.2273], ["S", "4c", 0.1934, 0.7687, 0.6669]], "relaxed_in": "r²SCAN+rVV10", "starting_structure": "a calculated one from the Alexandria database"}, "ground_state": {"method": "r²SCAN+rVV10", "program": "dft", "energy_above_hull_meV_per_atom": 6, "magnetic_order": "antiferromagnetic"}, "notes_on_the_results": {"notes": ["Every transition is moved up by 1.25 eV, which makes the least direct gap 2.18 eV, as in HSE06. That is also its band gap, to within 0.02 eV.", "The transition across r²SCAN+rVV10's least direct gap is weak: its Kane energy 2|p|²/m is 0.01 eV, as a mean over polarisations. The first transition at that point whose mean Kane energy is 1 eV or more lies 2.85 eV higher.", "Some polarisation reaches 1 per μm at 2.20 eV, and at 2.29 eV all of them do, a spread of 0.08 eV. The first polarisation lies at 6° from a and the last at 25° from c, 79° apart.", "Up to 9 eV, the mean ε₂, smoothed by 0.1 eV, has 5 peaks, of which the lowest in energy and the most prominent are 1.5 at 2.5 eV, 4.6 at 3.3 eV, 4.5 at 5.9 eV and 4.7 at 6.8 eV.", "The mean index rises by 0.0300 from 656 to 486 nm, for an Abbe number of 51.3, which doesn't count, since the crystal absorbs at or near those wavelengths.", "Sunlight (AM1.5G) offers 11.2 mA/cm² above the band gap of 2.17 eV, of which a film 500 nm thick on a mirror, with no reflection at its front, absorbs 10.0. With only the radiative loss of a perfect absorber with that gap, a film's efficiency would be 17.1%. That is as uncertain as the absorption near the edge.", "The shift exceeds the gap that it corrects, so the strength of the absorption near the edge is uncertain. Where that absorption is strong, the index is uncertain too, even at long wavelengths. In a magnet one shift for all transitions is crude, and those within an ion's own shell, which colour many such crystals, are missing."]}, "run_times": {"this_property": ["HSE06 single point with band energies (22 atoms, 16 k-points, bands at 5 k-points, spin-polarised): 88 s on 32 vCPUs (Intel Xeon).", "r²SCAN+rVV10 single point with independent-particle optics (22 atoms, 84 k-points, 187 bands, k·p interpolation between the k-points, spin-polarised): 94 s on 16 vCPUs (AMD EPYC).", "r²SCAN+rVV10 single point with independent-particle optics (22 atoms, 84 k-points, 1 k-point for the optics, 43 empty bands, spin-polarised): 1.7 min on 16 vCPUs (Intel Xeon).", "Together these used 99 vCPU-minutes."]}}